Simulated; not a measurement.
{"fragment": "cyclo[C(CO)CHCHCHCH]", "formula": "C6H4O", "face": "Rh(211)", "about": "Part of a network of reactions for the thermal atomic layer deposition of Rh on itself. The slab was cut from the crystal at rev-vdW-DF2's lattice (a = 3.811 Å), and is 8.4 Å thick, with its lowest 50% of atoms held. It has (111) terraces three atoms wide, between (100) steps. In rev-vdW-DF2's tests of this slab with Cl, CO and an adatom, a finer k-mesh than the energies' moved an energy of adsorption by up to 0.02 eV (1.3%), a wider cell (where the site was the same) by 0.006 eV (0.4%), and more held layers by 0.03 eV (1.7%), where the percentages are of those energies' mean size. The clean slab has no moment in rev-vdW-DF2, but r²SCAN+rVV10 has a magnetic state that is 2 meV an atom lower, which isn't used.", "method": "Plane-wave PAW DFT. rev-vdW-DF2 made the structures and vibrations, from starts that learned potentials proposed, and r²SCAN+rVV10, optB88-vdW and RPBE are single points on those structures. optB88-vdW is close kin to rev-vdW-DF2, so their agreement shows little, and RPBE has no dispersion, so it binds large fragments too weakly. A star marks what is adsorbed. Each fragment is alone in its cell on a clean face, where a film that grows is crowded and rough. Energies are electronic, with no zero-point energy unless they say so. The slab is Rh72, with its lowest 36 atoms held, in a cell of 1.07 nm² by 25 Å, with a dipole correction. Its k-mesh is 2×2 shifted for structures and 3×3 for energies, which are extrapolated from a Gaussian smearing of 0.2 eV. Each energy had a search for lower electronic states. rev-vdW-DF2's also tested for a magnet, and the other methods have spin only where it found one. Free molecules and solids were relaxed in rev-vdW-DF2 too, in cells and meshes of their own, and each method has one cutoff for them and the slab. Atoms count as bonded within 1.22 times the sum of their covalent radii plus 0.1 Å, and hollows of different stacking aren't told apart. Wavenumbers are with the slab held still, so by the reduced mass the stretch of a bond to one of its atoms is too low, by up to about half where that atom is much the lighter.", "search": "The learned potential PET-MAD relaxed 112 starts, which were made by docking it at random sites. It then tried 96 changes to the lowest. Another learned potential relaxed 144 more starts. DFT relaxed 5 of the proposed structures.", "known_errors": ["Against 9 binding energies of H, O and small molecules on Ru, Rh and Ir, derived from measurements, the mean absolute error was 0.33 eV (29% of the mean size) in rev-vdW-DF2, 0.49 (43%) in r²SCAN+rVV10, 0.33 (29%) in optB88-vdW and 0.29 (25%) in RPBE. In rev-vdW-DF2, all of them were too strong. RPBE's error is mostly that of NH₃ and two alkanes, which it binds too weakly or not at all. In rev-vdW-DF2, 7 differences between them of over 0.2 eV (0.61 on average) were 25% off, and 100% had the right sign. So rev-vdW-DF2 missed our pass mark (0.2 eV and 25%, with differences under 50% off and 85% right in sign). Trends between faces are barely tested. No measured case had a halogen, a precursor or a large ligand, or was on Mo or a compound.", "A random 75 early fragments were searched again, about three times as hard and from another seed. In rev-vdW-DF2 that found a state over 0.1 eV lower (3% of a mean formation energy) in 6 of them, by at most 0.8 eV. The larger ones among them had had about 50 to 65 starts on PET-MAD, where later ones have 112."], "first_starts_that_became_something_else_on_PET-MAD": {"cyclo[C(CO)CHCCHCH]* + H*": 7, "cyclo[C(CO)CCHCHCH]* + H*": 6}, "adsorption_energy_eV": {"reaction": "cyclo[C(CO)CHCHCHCH](g) → cyclo[C(CO)CHCHCHCH]*", "rev-vdW-DF2": -3.79, "r²SCAN+rVV10": -4.29, "optB88-vdW": -3.6, "RPBE": -2.01, "range": "2.28 eV, 67% of their mean size (0.69 eV without RPBE)", "signs": "agree"}, "formation_energy_eV": {"reaction": "H2O(g) + 6 CH4(g) → cyclo[C(CO)CHCHCHCH]* + 11 H2(g)", "rev-vdW-DF2": 5.39, "r²SCAN+rVV10": 6.05, "optB88-vdW": 5.46, "RPBE": 7.76, "range": "2.37 eV, 38% of their mean size (0.66 eV without RPBE)", "signs": "agree"}, "desorption": {"about": "Whole, by detailed balance with an ideal gas, assuming that every collision sticks with no barrier, on 15 sites a nm². It may react sooner. The adsorbate's atoms vibrate harmonically on a rigid slab, with imaginary modes and those under 50 cm⁻¹ raised to that, which understates the entropy of what is loosely bound.", "°C": [200, 300, 400], "rev-vdW-DF2_zero_point_change_on_adsorbing_eV": -0.0, "free_energy_of_adsorption_at_10_Pa_eV": {"rev-vdW-DF2": [-2.31, -2.0, -1.7], "r²SCAN+rVV10": [-2.82, -2.51, -2.2], "optB88-vdW": [-2.13, -1.82, -1.51], "RPBE": [-0.54, -0.23, 0.08]}, "log10_rate_constant_per_s": {"rev-vdW-DF2": [-20.7, -13.7, -8.9], "r²SCAN+rVV10": [-26.1, -18.2, -12.7], "optB88-vdW": [-18.8, -12.1, -7.5], "RPBE": [-1.8, 1.9, 4.4], "range": [24.3, 20.1, 17.1], "range_without_RPBE": [7.3, 6.1, 5.2]}}, "in_rev-vdW-DF2": {"bonded": "O to 1 Rh; C to 3 Rh; C to 1 Rh (×5)", "bonds_to_the_slab_Å": {"O1–Rh(s)": [2.11], "C2–Rh(s)": [2.04, 2.27, 2.49], "C3–Rh(s)": [2.16], "C4–Rh(s)": [2.13], "C6–Rh(s)": [2.23], "C8–Rh(s)": [2.22], "C10–Rh(s)": [2.25]}, "own_bonds_Å": {"O1–C2": 1.28, "C2–C3": 1.46, "C3–C4": 1.48, "C4–C6": 1.48, "C6–C8": 1.43, "C3–C10": 1.45, "C8–C10": 1.45}, "bader_charge_e": -0.53, "bader_charges_e": {"O1": -1.02, "C2": 0.59, "C3": -0.06, "C4": -0.08, "C6": -0.09, "C8": -0.08, "C10": -0.09}, "work_function_eV": {"clean": 5.15, "with_it": 4.75}, "d_band_centre_of_the_bonded_atoms_when_clean_eV": -1.7, "largest_move_of_a_slab_atom_Å": 0.15, "wavenumbers_cm-1": "102 129 181 233 288 327 336 408 446 484 572 612 701 752 763 775 820 860 876 953 981 1034 1134 1159 1250 1295 1312 1352 1373 3034 3093 3107 3120", "poses_and_their_eV_above_it_on_the_structures_mesh": [["O to 1 Rh; C to 3 Rh; C to 1 Rh (×5)", 0.0], ["O to 1 Rh; C to 2 Rh; C to 1 Rh (×5)", 0.03], ["O to 1 Rh; C to 2 Rh; C to 1 Rh (×5)", 0.09], ["O to 2 Rh; C to 2 Rh; C to 1 Rh (×5)", 0.14], ["C to 1 Rh (×6)", 0.37]], "structure_Å": "O1 0.00 0.00 1.86; C2 0.44 -1.06 1.29; C3 1.61 -1.80 1.76; C4 1.90 -3.22 1.48; H5 1.17 -4.00 1.74; C6 3.33 -3.38 1.84; H7 3.76 -4.35 2.11; C8 3.87 -2.12 2.23; H9 4.81 -1.97 2.76; C10 2.81 -1.12 2.18; H11 2.87 -0.14 2.64; Rh(s) 0.10 1.07 0.05; Rh(s) -0.22 -1.54 -0.58; Rh(s) 2.29 -0.69 0.03; Rh(s) 1.90 -3.27 -0.65; Rh(s) 4.34 -2.46 0.08"}, "run_times": ["a search for a fragment's poses with the learned potential PET-MAD (83 atoms): 702 s on 16 vCPUs (Intel Xeon).", "relaxations with a learned potential, and not DFT (83 atoms): 25 s on one shared H100.", "rev-vdW-DF2 relaxation of a slab, 6 runs (72 to 83 atoms): 34 to 257 s each on 16 vCPUs (AMD EPYC, Intel Xeon).", "rev-vdW-DF2 single point on a slab, with a search for lower electronic states, 4 runs (72 to 83 atoms): 25 to 935 s each on 16 vCPUs (AMD EPYC, Intel Xeon).", "r²SCAN+rVV10 single point on a slab, with a search for lower electronic states, 2 runs (72 to 83 atoms): 122 to 570 s each on 16 vCPUs (AMD EPYC, Intel Xeon).", "optB88-vdW single point on a slab, with a search for lower electronic states, 2 runs (72 to 83 atoms): 38 to 51 s each on 16 vCPUs (AMD EPYC).", "RPBE single point on a slab, with a search for lower electronic states, 2 runs (72 to 83 atoms): 29 to 53 s each on 16 vCPUs (AMD EPYC).", "rev-vdW-DF2 force constants of an adsorbate by finite differences in the DFT code, 2 runs (83 atoms): 777 to 859 s each on 16 vCPUs (AMD EPYC, Intel Xeon)."]}